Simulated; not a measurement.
{"formula": "Pb3TcO6", "space_group": "Cmc2_1", "property": "electric field gradients and quadrupole couplings", "method": {"name": "r²SCAN+rVV10", "program": "dft", "known_error": "In our tests on 74 crystals, none a known magnet or with a U, 83 quadrupole couplings lay typically 10% from the measured ones, but small ones can be far off, and in four salts with nearly degenerate d orbitals Fe's Mössbauer splittings were mostly 1.6 to 3 times too large."}, "notes": ["The gradients are for atoms at rest. Vzz is the tensor's principal value of largest size. A coupling is the size of eQVzz/h, for the isotope's tabulated quadrupole moment Q (Stone, IAEA, INDC(NDS)-0833, 2021). A site's number counts its element's sites in the structure's order.", "Spin–orbit coupling is left out, which can move the gradients at and beside Pb. In our tests it moved some heavy elements' by next to nothing, and Bi's in Bi₂Se₃ by over half.", "We haven't compared a gradient at Pb1 and Pb2 with measurement, so the known error doesn't cover it.", "The gradients are those of the magnetic state, whose order, uneven filling of the orbitals or slight distortion can give a site a gradient or an asymmetry that the structure's symmetry forbids. Where it makes a site's atoms differ, the largest is given. An NQR line leaves out the hyperfine field of that order, which would split it.", "The remaining notes are on the crystal's structure and ground state.", "Without a U, the gap in r²SCAN+rVV10 of a compound with moments on an open d shell can be several times too narrow.", "r²SCAN+rVV10 can choose the wrong magnetic order, or give one to a crystal that really has none."], "caution": "Some of these results are doubtful; see the notes after them.", "structure": {"cell": {"a": 9.265, "b": 12.756, "c": 5.995}, "sites": [["Pb", "4a", 0, 0.0962, 0], ["Pb", "8b", 0.2022, 0.4124, 0.0217], ["Tc", "4a", 0, 0.2932, 0.544], ["O", "4a", 0, 0.2621, 0.2602], ["O", "4a", 0, 0.4326, 0.5569], ["O", "8b", 0.1503, 0.2349, 0.679], ["O", "8b", 0.1617, 0.0108, 0.2556]], "relaxed_in": "r²SCAN+rVV10", "starting_structure": "a calculated one from the Open Quantum Materials Database"}, "values": {"sites": {"Pb1": {"Vzz_1e21_V_per_m2": -7.26, "asymmetry": 0.87}, "Pb2": {"Vzz_1e21_V_per_m2": -39.3, "asymmetry": 0.95}, "Tc": {"Vzz_1e21_V_per_m2": 10.3, "asymmetry": 0.02, "isotope": "99Tc", "quadrupole_coupling_size_MHz": 32.1, "highest_NQR_line_MHz": 5.35}, "O1": {"Vzz_1e21_V_per_m2": -6.03, "asymmetry": 0.58, "Vzz_axis": "along a", "isotope": "17O", "quadrupole_coupling_size_MHz": 3.73, "highest_NQR_line_MHz": 1.06}, "O2": {"Vzz_1e21_V_per_m2": 4.7, "asymmetry": 0.67, "Vzz_axis": "along b (towards a neighbouring Tc)", "isotope": "17O", "quadrupole_coupling_size_MHz": 2.91, "highest_NQR_line_MHz": 0.812}, "O3": {"Vzz_1e21_V_per_m2": 4.32, "asymmetry": 0.9, "Vzz_axis": "towards a neighbouring Tc", "isotope": "17O", "quadrupole_coupling_size_MHz": 2.67, "highest_NQR_line_MHz": 0.719}, "O4": {"Vzz_1e21_V_per_m2": -3.1, "asymmetry": 0.52, "Vzz_axis": "at 80° to its shortest bond (to Pb)", "isotope": "17O", "quadrupole_coupling_size_MHz": 1.92, "highest_NQR_line_MHz": 0.549}}}, "ground_state": {"method": "r²SCAN+rVV10", "program": "dft", "energy_above_hull_meV_per_atom": 58, "magnetic_order": "antiferromagnetic"}, "notes_on_the_results": {"notes": ["By Löwdin's projections, O1's p orbital along the axis of Vzz holds 1.72 electrons, and the two across it 1.53 each on average; O2's p orbital along the axis of Vzz holds 1.48 electrons, and the two across it 1.68 each on average; O3's p orbital along the axis of Vzz holds 1.49 electrons, and the two across it 1.66 each on average. These counts move charge from anions to cations, so they compare only between sites with like neighbours, and to about 0.03 electron. In our tests an imbalance of under 0.2 electron followed the gradient poorly.", "Where the asymmetry is near 1, Vzz's sign and axis say little.", "The remaining notes are on the crystal's structure and ground state.", "The ground state's band edges weren't searched for again with spin–orbit coupling, so its gap with that may be too wide."]}, "run_times": {"this_property": ["r²SCAN+rVV10 single point with electric field gradients (40 atoms, 120 k-points, spin-polarised): 1.7 min on 16 vCPUs (Intel Xeon).", "r²SCAN+rVV10 single point (40 atoms, 120 k-points, spin-polarised): 3.7 min on 16 vCPUs (Intel Xeon).", "Together these used 86 vCPU-minutes."]}}